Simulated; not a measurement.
{"formula": "Be2Ge2AsP3", "space_group": "C2", "property": "surface energy and band edges", "of": {"face": "(1 0 0)", "terminations": ["AsP, with BeGe at 1.34 Å beneath it as cut", "BeGe, with 2 P at 1.29 Å beneath it as cut"]}, "method": {"name": "r²SCAN on a slab", "program": "dft"}, "notes": ["The cut breaks 3.6 Be–As (2.25 Å), 3.6 Be–P (2.17 Å), 3.6 Ge–As (2.41 Å) and 3.6 Ge–P (2.33 Å) bonds per nm², for the two new faces together.", "The slab's two sides differ, so its energy and stress are their means, and any pair of numbers is in the order of the terminations.", "The slab is bare and stoichiometric. A learned potential (PET-OMat) chose its cut."], "caution": "Some of these results are doubtful; see the notes after them.", "values": {"mean_surface_energy_J_per_m2": null, "ionisation_energy_eV": null, "electron_affinity_eV": null}, "structure": {"cell": {"a": 11.739, "b": 5.235, "c": 5.241, "beta": 116.47}, "sites": [["Be", "4c", 0.1283, 0, 0.87], ["Ge", "4c", 0.1265, 0.513, 0.3815], ["As", "2a", 0, 0.2265, 0], ["P", "2b", 0, 0.7838, 0.5], ["P", "4c", 0.2499, 0.2571, 0.7739]], "relaxed_in": "r²SCAN", "starting_structure": "a calculated one from the Open Quantum Materials Database", "slab": {"atoms": 32, "thickness_A": 21.0, "surface_cell": {"a": 5.23, "b": 5.24, "gamma": 90.0}}}, "ground_state": {"method": "r²SCAN", "program": "dft", "energy_above_hull_meV_per_atom": 4, "magnetic_order": "none"}, "notes_on_the_results": {"notes": ["As cut, the slab has an electric field inside, from a polar cut or from charge that passes between its sides, and it wasn't relaxed. Another termination of this face needn't have one. Such a field tilts a slab's levels, and makes its energy depend on its thickness. So its figures are unreliable, and none is given as a value.", "The remaining notes are on the crystal's structure and ground state.", "At its size, the gap in r²SCAN is typically 20 to 40% too narrow, by our tests, and can be under half the real one."], "on_the_method": {"known_error": "None applies, since it gives no value."}}, "run_times": {"this_property": ["The learned potential PET-OMat, first guess at the structure, which DFT may not use (8 atoms): 12 s on 4 vCPUs (Intel Xeon).", "The learned potential PET-OMat, screening and relaxations of candidate slabs, 3 runs (at most 128 atoms): from 69 s (1 face) to 5.0 min (15 faces) on 16 vCPUs (AMD EPYC), summing to 7.4 min.", "r²SCAN single point, 36 runs: from 9 s (16 atoms, 126 k-points) to 3.3 min (80 atoms, 54 k-points, cell with vacuum) on 16 vCPUs (AMD EPYC), summing to 26 min.", "r²SCAN single point, 10 runs: from 9 s (8 atoms, 96 k-points) to 77 s (24 atoms, 25 k-points, cell with vacuum) on 4 vCPUs, summing to 4.1 min.", "r²SCAN relaxation in a fixed cell, 14 runs (cell with vacuum): from 15 s (24 atoms, 9 k-points, 5 steps) to 88 s (80 atoms, 10 k-points, 6 steps) on 16 vCPUs, summing to 10 min.", "r²SCAN relaxation in a fixed cell (48 atoms, 8 k-points, cell with vacuum, 7 steps): 5 s on one H100 GPU.", "r²SCAN single point with band energies, 6 runs (cell with vacuum): from 48 s (40 atoms, 25 k-points, bands at 20 k-points) to 2.1 min (80 atoms, 18 k-points, bands at 18 k-points) on 16 vCPUs (AMD EPYC), summing to 9.2 min.", "r²SCAN single point with band energies, 2 runs (8 atoms, bands at 1 k-point): 7 s (48 k-points) and 9 s (5×5×5 k-mesh) on 4 vCPUs (AMD EPYC).", "HSE06 single point with band energies (8 atoms, 5×5×5 k-mesh, bands at 3 k-points): 25 s on 16 vCPUs (Intel Xeon).", "HSE06 single point, 7 runs (cell with vacuum): from 3.3 min (24 atoms, 9 k-points) to 49 min (48 atoms, 8 k-points) on 16 vCPUs (AMD EPYC), summing to 2.4 h.", "Together these used 53 vCPU-hours and 5 s of an H100.", "These runs were for 8 cuts of its faces together."]}}